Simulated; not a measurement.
{"formula": "VRu3Si", "space_group": "Cmcm", "property": "Bader charges", "method": {"name": "r²SCAN, with Bader's analysis of the density", "program": "our DFT code", "known_error": "In our tests on over 100 crystals, our DFT code's and VASP's mean charges of an element differed by 0.01 e in the median, and by about 0.3 e at most, in perchlorates, where our DFT code's match a calculation with all the electrons."}, "notes": ["Sites are numbered by element in the order of the structure's list, and are given only where an element's atoms differ by 0.05 e or more.", "A Bader charge is not an oxidation state: in a salt it's usually smaller, and in an alloy it also counts how the atoms share the space.", "Our own script averages the atoms' charges, and gives any maximum of the density on a bond between two like atoms of a non-metal or metalloid to those atoms.", "Electrons between the atoms, as in an electride, count as an atom's unless the density has a maximum there."], "values": {"mean_charges_e": {"V": 1.24, "Ru": -0.59, "Si": 0.53}, "charges_of_unlike_sites_e": {"Ru1": -0.5, "Ru2": -0.75, "Ru3": -0.52}, "mean_basin_volumes_Å3": {"V": 8.4, "Ru": 15.5, "Si": 10.4}}, "structure": {"cell": {"a": 4.131, "b": 15.341, "c": 4.126}, "sites": [["V", "4c", 0, 0.1482, 0.25], ["Ru", "4c", 0, 0.5616, 0.25], ["Ru", "4c", 0, 0.7497, 0.25], ["Ru", "4c", 0, 0.9375, 0.25], ["Si", "4c", 0, 0.3463, 0.25]], "relaxed_in": "r²SCAN", "starting_structure": "a calculated one from the Alexandria database"}, "ground_state": {"method": "r²SCAN", "program": "our DFT code", "energy_above_hull_meV_per_atom": 62, "magnetic_order": "none"}, "run_times": {"this_property": ["Our DFT code, r²SCAN single point with Bader charges (10 atoms, 672 k-points): 93 s on 4 vCPUs (Intel Xeon)."]}}